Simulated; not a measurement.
{"material": "amorphous SiO₂/largely crystalline HfO₂ with an oxide layer of 50% C and 50% Y", "family": "dipole layers between amorphous silica and largely crystalline hafnia", "design": {"dopant": "Y", "codopant": "C", "share": 50}, "added_cations_1e14_per_cm2": {"C": 3.63, "Y": 3.63}, "method": "Learned potentials made this structure. NEP89 quenched the two films, and PET-MAD relaxed them, and then, with every mass set to 25 u, melted the middle of the stack at 5000 K, held it at 3200 K for 4.5 ps, cooled it to 1400 K in 9 ps and then to 100 K, and relaxed it. r²SCAN at 500 eV (PAW, Γ point, dipole correction) then relaxed it for up to 12 steps, towards 0.12 eV/Å. Atoms tagged 0 stayed where the potentials put them, and those tagged 2 moved as one body. The undoped stacks' and crystalline oxides' values were calculated beforehand in the DFT code, with the same PAW files. A threshold shift is the vacuum step of a blank, which is the same stack with a layer of HfO₂, less this stack's. In trials with C alone, no chain of bonds joined the silica to the hafnia in 12 of 16 cells. The shift of such a cell is that of two separate faces with the oxide between them, and not of a bonded gate stack. About half of the carbon was free CO₂.", "check_against_measurements": "This method missed its check: for six elements, differences between mean shifts were 0.32 V off, where 0.25 was allowed and predicting no change gives 0.44. That supports a large change's direction, and not its size. The other quantities are unchecked. No measured shift was compared for C. Measured with Y alone, in other stacks: −0.14 V for 0.1 nm of its oxide, and −0.22 V for 0.7 nm (Zheng et al., IEEE Transactions on Electron Devices, 2022).", "limits": "There is no silicon channel, gate metal or fixed charge, and the layer was put at the interface by hand. The potentials have no explicit long-range electrostatics. PET-MAD's energies favour large dipoles more than r²SCAN's do, so it probably exaggerates differences between layers. The slab's free faces can set its gap. The melt's height is fixed by an assumed volume for each oxide, which the added thickness mostly repeats.", "note": "This is one small glass. Its step scatters from glass to glass by 0.6 to 1.2 V, depending on the layer, so only the mean of many is a prediction. A state's shares are as the DFT code divides it among the atoms, and another division would give other shares.", "zero_of_the_shifts": "The blank only adds HfO₂ to HfO₂, which should shift nothing, yet its vacuum step lies 0.26 ± 0.05 V from that of the stack with no layer, for an unknown cause. So the zero of these shifts is unsure by about that much, and those from the blank were mostly more negative than the measured ones.", "threshold_shift_of_all_cells_V": {"mean": -0.481, "standard_error": 0.088, "cells": 124, "mean_from_the_stack_with_no_layer": -0.215}, "left_out_of_the_mean_because": "the gap was under 0.2 eV", "r2SCAN": {"vacuum_step_hafnia_less_silica_eV": -3.341, "slab_gap_eV": 0.009, "highest_filled_state_shares": {"O": 0.97, "Si": 0.03, "Hf": 0.0, "C": 0.0, "Y": 0.0}, "lowest_empty_state_shares": {"O": 0.39, "Si": 0.61, "Hf": 0.0, "C": 0.0, "Y": 0.0}, "threshold_shift_V": 2.075, "largest_force_left_eV_per_angstrom": 0.534, "dopants": {"C": {"effective_coordination_number": 2.7, "oxygen_bond_angstrom": 1.249, "share_of_its_oxygens_on_Si": 0.09, "share_of_its_oxygens_on_Hf": 0.27}, "Y": {"effective_coordination_number": 5.09, "oxygen_bond_angstrom": 2.247, "share_of_its_oxygens_on_Si": 0.06, "share_of_its_oxygens_on_Hf": 0.67}}, "Si_O_Si_bridges": 44, "oxygens_on_one_Si": 7, "O_O_bonds": 0}, "structure_from_the_learned_potentials": {"cell_angstrom": [10.5, 10.5, 30.0], "elements": "O O Si O O O O O O Si Si O Si Si Si O O O Si O O O Si O O O Si Si O O Si O O O Si O Si O O Si O O O O O Si O Si O Si Si O O Si Si Si O O O O O Si O O O O Si Si O O O O Hf O O Hf Hf O O Hf O O O Hf O O O O O O O O O Hf O O O Hf Hf O O Hf O Hf O O Hf O Hf O Hf O O O Hf O Hf Hf O O O O O Hf Hf O Hf Hf Hf Hf O O O O O O Hf O O O O Hf O O C O O C Y O O O O O O O Y Y O O C C O O Y O", "tags": "0111101110000010111110111110000101101110001000100110001101101110110101012112212111112221121122221122211112222121211112222211211211111122112222221111111111111111111111", "positions_angstrom": [[4.499, 5.243, 8.171], [1.912, 2.448, 9.847], [4.247, 4.637, 12.225], [7.006, 8.318, 13.276], [3.154, 0.906, 11.674], [5.368, 9.921, 8.001], [5.192, 3.88, 13.244], [8.133, 9.495, 10.248], [9.669, 5.433, 11.088], [0.792, 3.009, 8.822], [7.914, 2.068, 6.547], [8.447, 5.785, 8.681], [2.76, 0.124, 5.807], [0.438, 2.083, 6.037], [8.822, 6.419, 10.093], [2.792, 8.955, 5.394], [1.234, 6.719, 11.888], [0.288, 10.211, 9.344], [10.42, 6.017, 12.42], [7.589, 6.907, 11.059], [0.391, 9.889, 10.953], [0.823, 3.657, 5.652], [3.623, 9.89, 11.353], [6.208, 0.898, 10.021], [9.811, 7.654, 9.729], [8.797, 1.346, 10.596], [2.321, 2.271, 11.4], [3.788, 9.513, 8.195], [1.086, 4.467, 8.103], [6.609, 2.054, 5.542], [2.963, 7.455, 6.224], [2.833, 8.658, 12.07], [4.731, 3.863, 5.917], [3.668, 6.096, 12.66], [4.266, 5.694, 9.647], [4.02, 1.155, 5.389], [2.752, 7.098, 11.759], [7.226, 6.008, 16.326], [5.091, 9.623, 11.975], [8.201, 5.135, 7.224], [9.337, 1.757, 5.794], [6.716, 5.608, 6.655], [9.248, 3.08, 12.48], [8.079, 3.522, 7.252], [2.84, 0.066, 7.426], [6.01, 0.874, 8.417], [5.084, 4.996, 10.79], [5.057, 2.26, 6.075], [9.622, 5.495, 6.454], [8.901, 2.924, 10.823], [7.543, 0.405, 10.819], [3.342, 8.028, 7.702], [1.396, 0.926, 5.347], [5.08, 5.308, 6.642], [0.124, 3.184, 13.386], [7.805, 7.045, 12.694], [7.493, 1.018, 7.738], [3.124, 3.65, 11.682], [7.38, 5.705, 13.449], [1.676, 6.366, 6.241], [3.195, 6.725, 10.158], [6.262, 9.721, 13.059], [9.965, 3.318, 9.693], [4.261, 6.503, 5.844], [3.547, 9.612, 9.783], [9.423, 7.176, 12.993], [0.707, 5.04, 6.591], [9.718, 9.218, 10.046], [0.707, 1.94, 7.619], [7.442, 3.568, 10.943], [5.08, 1.998, 7.688], [7.255, 0.324, 12.415], [9.052, 4.698, 23.114], [3.632, 10.27, 19.034], [5.624, 3.548, 17.13], [3.8, 2.111, 24.22], [7.3, 2.112, 24.222], [5.266, 0.445, 16.546], [5.549, 6.06, 24.595], [2.058, 9.034, 19.498], [2.085, 10.288, 21.076], [2.117, 7.515, 20.849], [8.798, 7.34, 20.122], [0.105, 2.028, 16.739], [0.296, 8.834, 22.838], [9.053, 3.256, 24.644], [3.8, 8.834, 22.835], [2.007, 4.991, 20.937], [5.844, 2.166, 20.171], [3.804, 6.112, 22.636], [7.333, 4.711, 19.089], [0.508, 7.711, 18.895], [7.294, 8.833, 22.837], [9.045, 9.946, 23.121], [7.298, 6.114, 22.636], [9.046, 0.812, 24.594], [2.021, 2.266, 20.831], [0.266, 6.361, 20.51], [5.548, 9.95, 23.124], [7.305, 3.584, 22.828], [2.049, 3.253, 24.638], [0.294, 1.137, 20.558], [5.491, 10.233, 20.985], [5.35, 3.778, 18.994], [9.162, 4.96, 20.964], [0.3, 6.114, 22.635], [5.553, 4.7, 23.113], [5.549, 0.815, 24.601], [0.297, 7.357, 24.224], [3.255, 7.695, 18.438], [3.799, 7.358, 24.224], [9.915, 10.393, 16.68], [9.044, 8.502, 24.649], [5.428, 4.975, 20.95], [9.169, 3.738, 19.113], [7.25, 10.068, 18.876], [7.248, 6.132, 20.536], [0.298, 2.111, 24.218], [2.048, 6.058, 24.591], [3.802, 3.582, 22.826], [2.048, 0.811, 24.591], [0.296, 0.863, 22.635], [7.191, 2.667, 14.486], [7.248, 0.763, 20.526], [7.295, 7.358, 24.225], [0.39, 5.073, 18.887], [2.067, 3.65, 19.345], [2.048, 9.945, 23.119], [7.217, 3.808, 12.994], [3.806, 6.363, 20.455], [1.779, 3.377, 16.992], [0.528, 10.322, 19.074], [0.442, 2.441, 18.862], [9.102, 10.189, 20.944], [3.806, 0.863, 22.637], [2.048, 8.501, 24.647], [3.86, 1.116, 20.514], [8.864, 2.149, 20.292], [7.296, 0.864, 22.638], [0.3, 3.583, 22.824], [5.545, 8.505, 24.653], [2.052, 4.697, 23.113], [9.049, 6.06, 24.593], [5.551, 3.258, 24.639], [2.489, 3.947, 16.017], [0.912, 8.714, 16.375], [0.023, 2.618, 14.856], [0.647, 9.96, 16.429], [5.308, 9.041, 18.527], [3.643, 5.059, 18.922], [2.445, 5.217, 15.943], [5.681, 10.336, 14.477], [9.001, 3.011, 17.289], [5.728, 8.806, 16.176], [0.335, 4.815, 13.416], [1.132, 2.328, 12.471], [9.22, 9.138, 18.929], [5.302, 2.486, 15.425], [3.149, 3.23, 15.23], [5.647, 7.325, 19.932], [5.566, 9.979, 15.793], [8.372, 6.081, 16.344], [1.519, 0.373, 16.296], [9.536, 6.19, 16.395], [1.596, 6.763, 17.258], [3.698, 2.52, 19.003]]}, "structure_after_r2SCAN": {"cell_angstrom": [10.5, 10.5, 30.0], "elements": "O O Si O O O O O O Si Si O Si Si Si O O O Si O O O Si O O O Si Si O O Si O O O Si O Si O O Si O O O O O Si O Si O Si Si O O Si Si Si O O O O O Si O O O O Si Si O O O O Hf O O Hf Hf O O Hf O O O Hf O O O O O O O O O Hf O O O Hf Hf O O Hf O Hf O O Hf O Hf O Hf O O O Hf O Hf Hf O O O O O Hf Hf O Hf Hf Hf Hf O O O O O O Hf O O O O Hf O O C O O C Y O O O O O O O Y Y O O C C O O Y O", "tags": "0111101110000010111110111110000101101110001000100110001101101110110101012112212111112221121122221122211112222121211112222211211211111122112222221111111111111111111111", "positions_angstrom": [[4.499, 5.243, 8.171], [1.858, 2.379, 9.863], [4.058, 4.583, 12.152], [6.962, 8.286, 13.275], [3.08, 0.869, 11.733], [5.368, 9.921, 8.001], [5.025, 3.815, 13.189], [8.279, 9.463, 10.019], [9.602, 5.452, 11.086], [0.792, 3.009, 8.822], [7.914, 2.068, 6.547], [8.447, 5.785, 8.681], [2.76, 0.124, 5.807], [0.438, 2.083, 6.037], [8.879, 6.507, 10.033], [2.792, 8.955, 5.394], [1.205, 6.76, 11.926], [0.045, 9.931, 8.508], [10.395, 6.025, 12.372], [7.631, 6.995, 11.013], [0.281, 9.768, 11.096], [0.823, 3.657, 5.652], [3.573, 9.872, 11.359], [6.265, 0.845, 10.011], [9.957, 7.609, 9.704], [8.816, 1.386, 10.465], [2.197, 2.185, 11.415], [3.788, 9.513, 8.195], [1.086, 4.467, 8.103], [6.609, 2.054, 5.542], [2.963, 7.455, 6.224], [2.906, 8.608, 12.119], [4.731, 3.863, 5.917], [3.574, 6.044, 12.691], [4.56, 5.955, 9.63], [4.02, 1.155, 5.389], [2.735, 7.072, 11.708], [7.763, 6.537, 16.153], [5.063, 9.744, 12.006], [8.201, 5.135, 7.224], [9.337, 1.757, 5.794], [6.716, 5.608, 6.655], [9.097, 3.129, 12.375], [8.079, 3.522, 7.252], [2.84, 0.066, 7.426], [6.01, 0.874, 8.417], [4.914, 4.843, 10.773], [5.057, 2.26, 6.075], [9.622, 5.495, 6.454], [8.83, 2.947, 10.689], [7.685, 0.29, 10.646], [3.342, 8.028, 7.702], [1.396, 0.926, 5.347], [5.08, 5.308, 6.642], [-0.016, 3.171, 13.226], [7.783, 7.038, 12.634], [7.493, 1.018, 7.738], [2.863, 3.605, 11.824], [7.218, 5.686, 13.305], [1.676, 6.366, 6.241], [3.236, 6.719, 10.185], [6.347, 9.724, 12.926], [9.978, 3.394, 9.682], [4.261, 6.503, 5.844], [3.548, 9.635, 9.79], [9.362, 7.067, 13.099], [0.707, 5.04, 6.591], [9.981, 9.268, 9.812], [0.707, 1.94, 7.619], [7.367, 3.592, 10.765], [5.08, 1.998, 7.688], [7.411, 0.209, 12.276], [8.822, 5.061, 22.928], [3.416, 10.608, 18.866], [5.458, 3.724, 16.938], [3.571, 2.474, 24.033], [7.071, 2.475, 24.035], [5.088, 0.52, 16.355], [5.32, 6.423, 24.408], [1.849, 9.354, 19.308], [1.851, 10.605, 20.893], [1.902, 7.85, 20.667], [8.598, 7.653, 19.879], [-0.107, 2.258, 16.584], [0.067, 9.197, 22.652], [8.824, 3.619, 24.457], [3.57, 9.196, 22.649], [1.781, 5.325, 20.75], [5.644, 2.471, 19.932], [3.575, 6.475, 22.45], [7.098, 5.046, 18.898], [0.351, 7.977, 18.654], [7.065, 9.195, 22.65], [8.815, 10.309, 22.935], [7.069, 6.477, 22.45], [8.816, 1.175, 24.408], [1.808, 2.582, 20.666], [0.043, 6.677, 20.288], [5.318, 10.313, 22.938], [7.075, 3.946, 22.642], [1.82, 3.616, 24.451], [0.062, 1.445, 20.376], [5.274, 10.573, 20.82], [5.138, 4.08, 18.731], [8.913, 5.303, 20.801], [0.071, 6.477, 22.448], [5.323, 5.063, 22.926], [5.32, 1.178, 24.414], [0.068, 7.72, 24.038], [3.138, 8.02, 18.33], [3.569, 7.721, 24.038], [9.781, 10.551, 16.53], [8.815, 8.865, 24.462], [5.208, 5.326, 20.78], [8.924, 4.031, 18.928], [7.061, 10.368, 18.706], [7.028, 6.446, 20.337], [0.069, 2.473, 24.032], [1.819, 6.421, 24.404], [3.573, 3.945, 22.64], [1.819, 1.174, 24.405], [0.067, 1.226, 22.448], [7.091, 2.717, 14.315], [7.038, 1.07, 20.328], [7.066, 7.72, 24.039], [0.112, 5.349, 18.734], [1.83, 3.958, 19.168], [1.819, 10.308, 22.933], [7.037, 3.832, 12.754], [3.616, 6.705, 20.228], [1.521, 3.651, 16.876], [0.29, 10.614, 18.917], [0.199, 2.743, 18.756], [8.88, 10.502, 20.764], [3.577, 1.226, 22.451], [1.819, 8.864, 24.461], [3.652, 1.457, 20.315], [8.62, 2.47, 20.154], [7.066, 1.226, 22.451], [0.071, 3.946, 22.638], [5.316, 8.868, 24.467], [1.823, 5.06, 22.926], [8.819, 6.423, 24.406], [5.322, 3.621, 24.453], [2.365, 4.131, 15.936], [0.894, 8.988, 16.213], [-0.188, 2.673, 14.739], [0.546, 10.211, 16.315], [5.101, 9.385, 18.3], [3.42, 5.392, 18.721], [2.446, 5.395, 15.899], [5.854, 10.436, 14.392], [8.778, 3.256, 17.156], [5.883, 8.971, 16.124], [0.327, 4.763, 13.315], [0.937, 2.178, 12.43], [9.015, 9.431, 18.643], [5.21, 2.614, 15.169], [2.988, 3.342, 15.22], [5.464, 7.657, 19.743], [5.619, 10.099, 15.64], [8.887, 6.387, 15.986], [1.383, 0.662, 16.301], [10.042, 6.245, 15.891], [1.604, 7.052, 17.018], [3.473, 2.856, 18.84]]}, "run_times": ["melt and quench of 2 cells with the learned potential PET-MAD, 64 runs (166 atoms): 2,106 to 6,745 s each on 4 vCPUs (AMD EPYC, Intel Xeon).", "r²SCAN relaxation, 125 runs (166 atoms): 161 to 999 s each on 16 vCPUs (AMD EPYC, Intel Xeon).", "HSE06 single point, 4 runs (166 atoms): 435 to 1,223 s each on 16 vCPUs (AMD EPYC, Intel Xeon)."]}